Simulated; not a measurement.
{"formula": "CoAl2O4", "space_group": "Fd-3m", "property": "infrared spectrum", "method": {"name": "PBEsol+U (U = 3.32 eV on Co), from the harmonic vibrations at Γ and the Born charges", "program": "dft", "known_error": "In our tests of r²SCAN on 200 measured infrared and Raman lines of 41 crystals, half of the frequencies were within 1.6% and nine in ten within 7%, soft ones worst, but no intensity was compared with a measurement; none of those tests was in PBEsol+U."}, "notes": ["By symmetry, the optical modes are A1g + Eg + 3T2g, seen in Raman spectra alone; 4T1u, seen in infrared spectra alone; and 2A2u + 2Eu + T1g + 2T2u, seen in neither.", "The lines are at their harmonic, transverse frequencies. Stability away from Γ wasn't calculated. Only some are described one by one, mostly the strongest. Intensities are areas, averaged over directions and for a mole of the formula as it's written. A relative one has the largest as 100, and is null where symmetry forbids the line. Only the main shares of the kinetic energy are given. A line with no motion named may still stretch bonds.", "The remaining notes are on the crystal's structure and ground state.", "In our tests on oxides, the gap in r²SCAN with a U missed measured ones by 0.5 eV on average, and was about as often too wide as too narrow.", "r²SCAN+U can choose the wrong magnetic order, or give one to a crystal that really has none."], "values": {"infrared_active_lines": 4, "strongest_line_cm-1": 477, "its_intensity_km_per_mol": 3371, "total_intensity_km_per_mol": 5232, "highest_polar_longitudinal_frequency_cm-1": 800, "lines": [{"frequency_cm-1": 199, "symmetry": "T2g", "relative_intensity": null, "raman_active": true, "kinetic_energy": "Co 91%"}, {"frequency_cm-1": 230, "symmetry": "T1u", "relative_intensity": 4, "raman_active": false, "kinetic_energy": "Co 54%, O 23%, Al 23%"}, {"frequency_cm-1": 477, "symmetry": "T1u", "relative_intensity": 100, "raman_active": false, "kinetic_energy": "Al 58%, O 38%", "motion": "stretches Al–O"}, {"frequency_cm-1": 534, "symmetry": "T1u", "relative_intensity": 18, "raman_active": false, "kinetic_energy": "Al 51%, O 41%"}, {"frequency_cm-1": 627, "symmetry": "T1u", "relative_intensity": 34, "raman_active": false, "kinetic_energy": "O 62%, Al 37%", "motion": "stretches Al–O"}, {"frequency_cm-1": 758, "symmetry": "A1g", "relative_intensity": null, "raman_active": true, "kinetic_energy": "O 100%", "motion": "stretches Co–O and Al–O"}], "all_absorbing_lines_cm-1": [230, 477, 534, 627], "their_relative_intensities": [4, 100, 18, 34]}, "structure": {"origin_choice": 2, "cell": {"a": 8.107}, "sites": [["Co", "8a", 0.125, 0.125, 0.125], ["Al", "16d", 0.5, 0.5, 0.5], ["O", "32e", 0.2647, 0.2647, 0.2647]], "relaxed_in": "r²SCAN+U (U = 2.3 eV on Co)", "starting_structure": "a calculated one from the Materials Project"}, "measured": ["The measured highest Raman-active phonon that isn't an LO mode is 755 cm⁻¹, at room temperature, by Raman spectroscopy, on a single crystal (D’Ippolito et al., Journal of Raman Spectroscopy, 2015).", "A measured frequency includes anharmonicity, which a harmonic one leaves out, and a mode that the measurement doesn't see can lie higher."], "ground_state": {"method": "r²SCAN+U", "program": "dft", "energy_above_hull_meV_per_atom": 0, "magnetic_order": "antiferromagnetic"}, "notes_on_the_results": {"notes": ["Perturbation theory here doesn't take r²SCAN+U with spin, so the crystal was relaxed again in PBEsol+U, with a U of 3.32 eV on Co. These results are for that crystal, and the structure that is given is the one from which it began. The new cell is the same size, and its gap on the k-mesh is 3.33 eV.", "The Born charges, as means over directions and each element's atoms, are 2.06 for Co, 3.02 for Al and −2.02 for O. A flat surface's strongest phonon polariton, at which the permittivity is −1, lies at 755 cm⁻¹."]}, "run_times": {"this_property": ["PBEsol+U single point, 5 runs (14 atoms, spin-polarised): from 3 s (4×4×4 k-mesh, light settings) to 7 s (7×7×7 k-mesh) on 4 vCPUs (AMD EPYC), summing to 21 s.", "PBEsol+U search for the lowest filling of the orbitals, 2 runs (14 atoms, 16 k-points, spin-polarised, light settings): 2 to 3 s each on 4 vCPUs (AMD EPYC).", "PBEsol+U relaxation (14 atoms, 4×4×4 k-mesh, spin-polarised, 4 steps): 18 s on 4 vCPUs (AMD EPYC).", "PBEsol+U single point with band energies, 3 runs (14 atoms, 7×7×7 k-mesh, spin-polarised): from 9 s (bands at 13 k-points) to 12 s (bands at 34 k-points) on 4 vCPUs (AMD EPYC), summing to 31 s.", "PBEsol+U DFPT Γ-point phonons, permittivity and Born charges with their ground state (14 atoms, 4×4×4 k-mesh, 4×4×4 k-mesh for the field's response in a reduced basis, spin-polarised): 47 s on 16 vCPUs (AMD EPYC).", "Together these used 18 vCPU-minutes."]}}